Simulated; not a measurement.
{"formula": "CaY2Zn4Si4", "space_group": "Immm", "property": "Bader charges", "method": {"name": "r²SCAN, with Bader's analysis of the density", "program": "our DFT code", "known_error": "In our tests on over 100 crystals, our DFT code's and VASP's mean charges of an element differed by 0.01 e in the median, and by about 0.3 e at most, in perchlorates, where our DFT code's match a calculation with all the electrons."}, "notes": ["Sites are numbered by element in the order of the structure's list, and are given only where an element's atoms differ by 0.05 e or more.", "A Bader charge is not an oxidation state: in a salt it's usually smaller, and in an alloy it also counts how the atoms share the space.", "Our own script averages the atoms' charges, and gives any maximum of the density on a bond between two like atoms of a non-metal or metalloid to those atoms.", "Electrons between the atoms, as in an electride, count as an atom's unless the density has a maximum there."], "structure": {"cell": {"a": 4.088, "b": 4.108, "c": 24.426}, "sites": [["Ca", "2a", 0, 0, 0], ["Y", "4j", 0.5, 0, 0.3561], ["Zn", "4i", 0, 0, 0.2506], ["Zn", "4j", 0.5, 0, 0.0943], ["Si", "4i", 0, 0, 0.4517], ["Si", "4j", 0.5, 0, 0.19]], "relaxed_in": "r²SCAN", "starting_structure": "a calculated one from the Open Quantum Materials Database"}, "values": {"mean_charges_e": {"Ca": 1.37, "Y": 1.66, "Zn": -0.26, "Si": -0.91}, "charges_of_unlike_sites_e": {"Zn1": 0.03, "Zn2": -0.55, "Si1": -0.88, "Si2": -0.94}, "mean_basin_volumes_Å3": {"Ca": 13.4, "Y": 16.4, "Zn": 17.1, "Si": 22.6}}, "ground_state": {"method": "r²SCAN", "program": "our DFT code", "energy_above_hull_meV_per_atom": 37, "magnetic_order": "none"}, "run_times": {"this_property": ["Our DFT code, r²SCAN single point with Bader charges (11 atoms, 560 k-points): 16 s on 16 vCPUs (AMD EPYC)."]}}